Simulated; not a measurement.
{"molecule": "C2F5CH2OH", "what": "The cross section and rate for the ionisation of 2,2,3,3,3-pentafluoro-1-propanol by electrons, with its polarisability, in the gas", "formula": "C3H3F5O", "smiles": "OCC(F)(F)C(F)(F)F", "about": "Each species is calculated as one molecule in vacuum, in its lowest form found. Molecules are chosen to fill series, and some have never been made.", "series": ["The ions of fluorinated alcohols, in the gas"], "method": {"structure": "The lowest form found of the neutral, a singlet, from starts that the learned potential OrbMol-v2 proposed. It was relaxed in ωB97X-D3(BJ), in PySCF.", "cross_section": "The binary-encounter-Bethe (BEB) model of Kim and Rudd (Phys. Rev. A 50, 3954), a formula with no fitted constant, on the binding and kinetic energies of Hartree–Fock orbitals from PySCF 2.15.1. Those are in def2-TZVP. The level with the largest share (99%) of the orbital that ωB97X-D3(BJ)'s ion lacks is moved to ωB97M-V's vertical ionisation energy, as is any that lies above that, and the others keep Hartree–Fock's energies, which are often too deep. The rates depend strongly on those levels, so they're rougher than the peak. It's the total over all the ions that a collision gives, but leaves out excitation followed by autoionisation. Orbitals of like energies are listed together.", "on_G₀W₀'s_levels": "The same sum, on ωB97X-D3(BJ)'s orbitals in that basis, with their binding energies from PySCF's G₀W₀ (density-fitted, by analytic continuation), and with no level moved. Each estimates a band of the photoelectron spectrum, without spin–orbit coupling, though beyond about 20 eV a real band often breaks up into satellites. Levels that DFT puts deeper than 40 eV only keep DFT's energies, and are marked so. A level's make-up is Löwdin's, in the free atoms' orbitals.", "dipole_and_polarisability": "ωB97M-V without its VV10 term, in PySCF, with all electrons in x2c-TZVPPall and diffuse functions. The polarisability is the electronic part alone, from the dipole in small static fields."}, "checks_against_measurements": ["On 13 measured peak cross sections of main-group molecules (etchants, CO2 and halides of Si, Ga, Ge and Sn), BEB on Hartree–Fock's levels is off by a mean of 1.54 Å² (20.6%), and it misses the limits that were set beforehand (20% in values, 50% in their differences, and 85% of those with the right sign). Its mean signed error is -9.8%, and its largest is 3.71 Å². Its differences between related molecules are 38% off, and 10 of the 11 that are clearly not zero have the right sign. On those 13, BEB on G₀W₀'s levels is off by 22.7%, and misses the limits too. On 7 more (alcohols, oxides of nitrogen and C2H2), which are too few to judge, the two are off by 12.5% and 20.6%, or 16.1% and 19.5% with a rough value for SiMe4.", "The rates, and the cross sections away from the peak, aren't checked.", "On 240 measured photoelectron bands up to 20 eV, of 50 small closed-shell molecules with no metal (matched in order), G₀W₀ is off by a mean of 0.24 eV (1.6%) and at most 1.0 eV, which passes the limit of 3% that was set beforehand. On 58 measured first bands of closed shells, many with heavy atoms, G₀W₀ is off by a mean of 0.15 eV (1.3%) and at most 0.5 eV, which passes the limit of 3% that was set beforehand. Radicals' aren't checked.", "On 16 measured polarisabilities (of hydrides, halides, three metallocenes and OsO4), ωB97M-V is off by a mean of 0.31 Å³ (3.6%), which passes the limit of 6% that was set beforehand, as do its trends. Its mean signed error is -2.2%, and its largest is 0.93 Å³. Its differences between related molecules are 11% off, and 23 of the 23 that are clearly not zero have the right sign."], "vertical_ionisation_energy_eV": {"ωB97M-V": 11.54, "PBE0-D3(BJ)": 11.29, "r²SCAN-D4": 10.93, "B2GP-PLYP-D3(BJ)": 11.76, "CCSD(T)": 11.77}, "Hartree–Fock_orbitals_[binding_eV,kinetic_eV,electrons]": [[13.3, 61.0, 2, "moved to the ionisation energy"], [14.7, 53.9, 2], [15.8, 72.1, 2], [17.3, 52.7, 2], [17.8, 69.7, 2], [18.1, 93.2, 4], [18.6, 89.2, 4], [19.2, 78.8, 2], [19.3, 65.3, 2], [19.8, 82.5, 6], [21.5, 66.0, 2], [21.7, 72.7, 2], [23.1, 71.4, 6], [25.0, 68.1, 2], [27.2, 60.6, 2], [29.8, 61.0, 2], [38.2, 68.8, 2], [44.9, 105.1, 6], [46.2, 95.6, 2], [47.7, 90.3, 2], [311.2, 436.2, 6], [560.4, 794.4, 2], [717.1, 1013.3, 10]], "BEB_cross_section_Å²": {"12 eV": 0.0275, "15 eV": 0.229, "20 eV": 1.07, "30 eV": 4.24, "50 eV": 8.25, "70 eV": 10.1, "100 eV": 10.9, "200 eV": 10.1, "500 eV": 6.74, "1000 eV": 4.3}, "its_peak": {"eV": 116, "Å²": 11.0}, "BEB_rate_coefficient_for_Maxwellian_electrons_m³_per_s": {"kT = 2 eV": {"value": 3.8e-17, "with_the_methods'_highest_and_lowest_ionisation_energies": [3.5e-17, 5.2e-17]}, "kT = 3 eV": {"value": 4.8e-16, "with_the_methods'_highest_and_lowest_ionisation_energies": [4.5e-16, 5.6e-16]}, "kT = 5 eV": {"value": 5e-15, "with_the_methods'_highest_and_lowest_ionisation_energies": [4.9e-15, 5.4e-15]}, "kT = 10 eV": {"value": 4.1e-14, "with_the_methods'_highest_and_lowest_ionisation_energies": [4.1e-14, 4.3e-14]}}, "on_G₀W₀'s_levels": {"G₀W₀_levels_[binding_eV,kinetic_eV,electrons,make-up]": [[11.9, 64.3, 2, "67% O 2p"], [13.5, 62.0, 2, "41% O 2p"], [14.1, 74.1, 2, "47% F 2p, 22% O 2p"], [15.7, 93.9, 4, "96% F 2p"], [16.0, 83.5, 6, "79% F 2p"], [16.6, 81.6, 2, "82% F 2p"], [16.8, 69.8, 2, "60% F 2p"], [17.3, 82.6, 6, "91% F 2p"], [17.9, 51.3, 2, "31% C 2p, 28% F 2p"], [19.5, 59.8, 2, "40% F 2p, 27% C 2p"], [19.7, 77.7, 2, "74% F 2p"], [20.9, 74.8, 4, "68% F 2p"], [21.1, 63.7, 2, "55% F 2p, 30% C 2p"], [22.6, 72.8, 2, "52% F 2p"], [24.3, 60.5, 2, "26% C 2s, 23% F 2p"], [26.3, 62.7, 2, "35% C 2s, 22% C 2p"], [33.1, 69.0, 2, "61% O 2s"], [38.8, 105.5, 6, "82% F 2s"], [40.1, 88.3, 2, "67% F 2s, 23% C 2s", "DFT's"], [40.1, 94.4, 2, "72% F 2s"], [284.7, 435.7, 6, "99% C 1s", "DFT's"], [523.8, 793.8, 2, "100% O 1s", "DFT's"], [675.1, 1012.8, 10, "100% F 1s", "DFT's"]], "BEB_cross_section_Å²": {"12 eV": 0.00684, "15 eV": 0.271, "20 eV": 1.78, "30 eV": 5.68, "50 eV": 10.2, "70 eV": 12.1, "100 eV": 12.9, "200 eV": 11.7, "500 eV": 7.7, "1000 eV": 4.89}, "its_peak": {"eV": 110, "Å²": 12.9}, "BEB_rate_coefficient_for_Maxwellian_electrons_m³_per_s": {"kT = 2 eV": 4.9e-17, "kT = 3 eV": 6.7e-16, "kT = 5 eV": 7e-15, "kT = 10 eV": 5.4e-14}, "agreement": "Its first level, at 11.87 eV, is 3% above ωB97M-V's vertical ionisation energy. Its peak is 17% above that on Hartree–Fock's levels, and its rate at kT = 3 eV is 40% above theirs."}, "in_ωB97M-V": {"dipole_moment_D": 1.85, "mean_polarisability_Å³": 7.09}, "atoms_in_ωB97X-D3(BJ)_Å": "O 0.000 0.000 0.000; C 0.193 0.596 -1.255; C 1.659 0.649 -1.666; F 2.368 1.365 -0.749; F 1.752 1.289 -2.857; C 2.368 -0.719 -1.823; F 2.521 -1.322 -0.646; F 3.574 -0.557 -2.371; F 1.645 -1.513 -2.622; H 0.446 0.529 0.669; H -0.353 0.005 -1.990; H -0.169 1.631 -1.297", "run_times": ["ωB97X-D3(BJ) relaxations of a neutral species, with its vibrations, and its single points in four functionals and with spin–orbit coupling, and its ions at that structure, its Hartree–Fock orbitals and its dipole in small fields, in PySCF (12 atoms): 1,115 s on 8 vCPUs (AMD EPYC).", "ωB97X-D3(BJ) single points of a neutral and its cation, with the neutral's Hartree–Fock orbitals and G0W0 levels, in PySCF (12 atoms): 73 s on 8 vCPUs (Intel Xeon)."]}